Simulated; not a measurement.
{"formula": "BaSrPt8B2", "space_group": "P6/mmm", "property": "electric field gradients and quadrupole couplings", "method": {"name": "r²SCAN", "program": "dft", "known_error": "These runs use's own PAW data, which differ from the ground state's."}, "notes": ["The gradients are for atoms at rest. Vzz is the tensor's principal value of largest size. A coupling is the size of eQVzz/h, for the isotope's tabulated quadrupole moment Q (Stone, IAEA, INDC(NDS)-0833, 2021). A site's number counts its element's sites in the structure's order.", "Spin–orbit coupling is left out, which can move the gradients at and beside Pt. In our tests it moved some heavy elements' by next to nothing, and Bi's in Bi₂Se₃ by over half."], "caution": "Some of these results are doubtful; see the notes after them.", "values": {"sites": {"Ba": {"Vzz_1e21_V_per_m2": 15.2, "asymmetry": 0.0, "isotope": "137Ba", "quadrupole_coupling_size_MHz": 86.7, "highest_NQR_line_MHz": 43.3}, "Sr": {"Vzz_1e21_V_per_m2": 8.47, "asymmetry": 0.0, "isotope": "87Sr", "quadrupole_coupling_size_MHz": 62.4, "highest_NQR_line_MHz": 10.4}, "Pt1": {"Vzz_1e21_V_per_m2": -15.0, "asymmetry": 0.0, "Vzz_axis": "along c"}, "Pt2": {"Vzz_1e21_V_per_m2": 21.3, "asymmetry": 0.83, "Vzz_axis": "at right angles to c"}, "B": {"Vzz_1e21_V_per_m2": -0.27, "asymmetry": 0.0, "isotope": "11B", "quadrupole_coupling_size_MHz": 0.263, "highest_NQR_line_MHz": 0.132}}}, "structure": {"cell": {"a": 5.604, "c": 7.502}, "sites": [["Ba", "1a", 0, 0, 0], ["Sr", "1b", 0, 0, 0.5], ["Pt", "2c", "1/3", "2/3", 0], ["Pt", "6i", 0.5, 0, 0.3035], ["B", "2d", "1/3", "2/3", 0.5]], "relaxed_in": "r²SCAN", "starting_structure": "a calculated one from the Open Quantum Materials Database"}, "ground_state": {"method": "r²SCAN", "program": "dft", "energy_above_hull_meV_per_atom": 0, "magnetic_order": "none"}, "notes_on_the_results": {"notes": ["By Löwdin's projections in the DFT code, Pt1's d orbitals hold 9.10 electrons, and dxy + dx²−y² − (dxz + dyz)/2 − dz² is +0.19, with z along the axis of Vzz; Pt2's d orbitals hold 8.90 electrons, and dxy + dx²−y² − (dxz + dyz)/2 − dz² is −0.22, with z along the axis of Vzz. These counts move charge from anions to cations, so they compare only between sites with like neighbours, and to about 0.03 electron. A positive imbalance makes Vzz more positive, but uneven p orbitals, which aren't counted, often outweigh it.", "The gradient at Pt1 and Pt2 is what is left of large parts that cancel.", "At Ba, Sr and B, a coarser mesh of k-points may change the gradient by up to a quarter, or by 0.04 × 10²¹ V/m² where it is small.", "We haven't compared a gradient at Pt1 and Pt2 with measurement, so the known error doesn't cover it.", "Where the asymmetry is near 1, Vzz's sign and axis say little."]}, "run_times": {"this_property": ["r²SCAN single point with electric field gradients (12 atoms, 1,296 k-points): 92 s on 4 vCPUs (Intel Xeon).", "r²SCAN single point with electric field gradients on a coarser k-mesh as a check (12 atoms, 567 k-points): 43 s on 4 vCPUs (Intel Xeon).", "r²SCAN single point (12 atoms, 567 k-points): 28 s on 4 vCPUs (AMD EPYC).", "Together these used 11 vCPU-minutes."]}}